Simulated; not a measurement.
{"material": "amorphous SiO₂/largely crystalline HfO₂ with an oxide layer of Sc", "family": "dipole layers between amorphous silica and largely crystalline hafnia", "design": {"dopant": "Sc", "codopant": null, "share": 50}, "added_cations_1e14_per_cm2": {"Sc": 7.26}, "method": "Learned potentials made this structure. NEP89 quenched the two films, and PET-MAD relaxed them, and then, with every mass set to 25 u, melted the middle of the stack at 5000 K, held it at 3200 K for 4.5 ps, cooled it to 1400 K in 9 ps and then to 100 K, and relaxed it. r²SCAN at 500 eV (PAW, Γ point, dipole correction) then relaxed it for up to 12 steps, towards 0.12 eV/Å. Atoms tagged 0 stayed where the potentials put them, and those tagged 2 moved as one body. The undoped stacks' and crystalline oxides' values were calculated beforehand in the DFT code, with the same PAW files. A threshold shift is the vacuum step of a blank, which is the same stack with a layer of HfO₂, less this stack's.", "check_against_measurements": "This method missed its check: for six elements, differences between mean shifts were 0.32 V off, where 0.25 was allowed and predicting no change gives 0.44. That supports a large change's direction, and not its size. The other quantities are unchecked. Measured with Sc alone, in other stacks: −0.05 V for a whole film of its oxide, with fixed charge taken out (Adachi et al., ECS Transactions 11(4), 157, 2007).", "limits": "There is no silicon channel, gate metal or fixed charge, and the layer was put at the interface by hand. The potentials have no explicit long-range electrostatics. PET-MAD's energies favour large dipoles more than r²SCAN's do, so it probably exaggerates differences between layers. The slab's free faces can set its gap. The melt's height is fixed by an assumed volume for each oxide, which the added thickness mostly repeats.", "note": "This is one small glass. Its step scatters from glass to glass by 0.6 to 1.2 V, depending on the layer, so only the mean of many is a prediction. A state's shares are as the DFT code divides it among the atoms, and another division would give other shares.", "zero_of_the_shifts": "The blank only adds HfO₂ to HfO₂, which should shift nothing, yet its vacuum step lies 0.26 ± 0.05 V from that of the stack with no layer, for an unknown cause. So the zero of these shifts is unsure by about that much, and those from the blank were mostly more negative than the measured ones. This layer's mean shift is negative from the blank and positive from the stack with no layer, so the calculation doesn't show which way it moves a threshold.", "threshold_shift_of_all_cells_V": {"mean": -0.062, "standard_error": 0.065, "cells": 127, "mean_from_the_stack_with_no_layer": 0.209}, "r2SCAN": {"vacuum_step_hafnia_less_silica_eV": -1.221, "slab_gap_eV": 4.25, "highest_filled_state_shares": {"O": 0.95, "Si": 0.0, "Hf": 0.05, "Sc": 0.0}, "lowest_empty_state_shares": {"O": 0.42, "Si": 0.0, "Hf": 0.39, "Sc": 0.19}, "threshold_shift_V": 0.076, "largest_force_left_eV_per_angstrom": 0.187, "dopants": {"Sc": {"effective_coordination_number": 4.41, "oxygen_bond_angstrom": 2.044, "share_of_its_oxygens_on_Si": 0.39, "share_of_its_oxygens_on_Hf": 0.74}}, "Si_O_Si_bridges": 40, "oxygens_on_one_Si": 16, "O_O_bonds": 0}, "structure_from_the_learned_potentials": {"cell_angstrom": [10.5, 10.5, 29.0], "elements": "O O O O O O O O O Si O O Si Si O Si Si Si O O O O O O O Si O O O O O Si O O O O O O O O O O Si Si Si O Si O O O Si O O O Si Si O O Si Si Si O Si O Si Si O O Si O Si Si O Hf O O Hf Hf Hf O O Hf Hf O O O O Hf O O O O Hf Hf Hf Hf Hf O O O O Hf Hf O O O Hf O Hf O O O Hf Hf O O Hf O O Hf O Hf O O O Hf Hf O O O O O O Hf O O O O O O O O O O Sc O O Sc O O Sc O Sc O O O O Sc Sc Sc O O Sc O", "tags": "01101110110101000101001000100111001000011100110111111101000100000100111121112212122111121122111111222112222212221121222222121221111122122212111111111111111111111111", "positions_angstrom": [[2.528, 2.356, 8.041], [2.365, 5.599, 10.616], [3.76, 7.448, 18.602], [9.384, 2.866, 5.769], [4.908, 2.372, 10.807], [2.906, 2.366, 12.322], [1.38, 8.468, 13.1], [5.701, 1.542, 8.427], [1.952, 0.051, 12.026], [2.908, 6.915, 9.898], [9.777, 0.232, 6.038], [10.245, 6.706, 12.136], [1.121, 2.605, 8.816], [9.491, 9.642, 15.111], [4.651, 5.591, 5.499], [5.046, 5.304, 8.653], [5.757, 1.38, 6.814], [9.314, 9.465, 10.069], [10.267, 6.33, 7.854], [7.166, 0.654, 12.856], [6.161, 8.542, 8.156], [0.676, 4.146, 8.659], [6.08, 7.0, 11.752], [8.3, 8.687, 6.487], [2.06, 7.514, 8.64], [2.782, 2.344, 6.423], [2.464, 4.63, 13.664], [6.246, 7.569, 5.713], [6.214, 5.723, 7.621], [8.883, 0.392, 10.764], [3.551, 0.541, 10.08], [9.446, 5.339, 11.674], [2.756, 3.814, 5.735], [6.211, 10.37, 6.34], [7.386, 2.555, 10.998], [10.495, 1.789, 7.974], [9.468, 9.701, 8.493], [2.093, 6.323, 6.33], [4.251, 1.66, 6.201], [2.859, 8.216, 10.917], [1.413, 2.165, 10.351], [6.216, 0.093, 10.504], [6.706, 8.83, 6.659], [8.045, 3.649, 6.355], [6.503, 5.81, 12.733], [3.779, 7.064, 14.901], [3.29, 5.213, 6.318], [8.196, 8.382, 10.394], [0.3, 9.068, 10.651], [4.5, 6.666, 9.477], [1.609, 8.995, 11.547], [5.855, 4.391, 9.683], [5.714, 8.933, 15.416], [8.049, 5.338, 12.452], [1.117, 7.121, 7.368], [4.203, 8.613, 14.969], [1.428, 1.684, 5.774], [7.371, 4.934, 5.527], [9.78, 4.975, 8.62], [2.568, 1.312, 11.158], [6.162, 5.963, 6.016], [6.855, 2.518, 6.378], [9.676, 9.382, 6.922], [8.59, 4.231, 7.795], [10.389, 1.69, 6.342], [5.078, 1.088, 9.842], [3.717, 4.89, 7.848], [0.492, 8.458, 6.677], [7.483, 0.94, 11.335], [9.202, 5.363, 10.067], [6.048, 3.498, 11.008], [0.075, 7.487, 13.488], [3.591, 9.03, 23.501], [5.218, 6.163, 19.178], [4.032, 9.674, 13.709], [5.186, 1.856, 15.047], [1.842, 2.629, 23.071], [1.842, 7.878, 23.068], [10.482, 9.358, 18.324], [7.094, 6.589, 23.437], [1.521, 6.039, 17.164], [3.591, 5.214, 21.97], [5.342, 7.877, 23.069], [1.563, 8.414, 19.099], [8.007, 10.213, 15.47], [5.451, 5.005, 17.558], [8.072, 7.443, 16.03], [0.095, 10.464, 21.97], [10.387, 0.214, 19.837], [8.646, 5.244, 17.236], [0.09, 3.78, 23.494], [5.34, 9.344, 21.681], [8.578, 3.139, 16.94], [2.138, 10.348, 14.374], [7.046, 8.965, 17.11], [2.5, 5.658, 15.401], [0.896, 1.846, 16.651], [0.33, 5.229, 19.889], [0.093, 6.59, 23.437], [3.593, 1.34, 23.443], [1.842, 4.093, 21.679], [5.421, 0.955, 19.168], [6.812, 5.846, 16.219], [8.844, 9.348, 21.677], [1.844, 1.367, 21.489], [8.845, 6.619, 21.483], [8.842, 2.627, 23.064], [0.093, 9.032, 23.495], [8.956, 5.489, 19.275], [7.089, 3.778, 23.49], [5.338, 1.365, 21.483], [7.093, 1.338, 23.434], [8.723, 1.242, 19.291], [1.905, 6.442, 19.159], [5.342, 6.616, 21.486], [6.28, 6.006, 14.311], [5.34, 2.628, 23.064], [8.841, 4.097, 21.676], [8.847, 1.368, 21.481], [0.091, 5.213, 21.969], [1.844, 6.616, 21.486], [7.092, 10.462, 21.968], [9.575, 1.308, 17.384], [3.592, 3.781, 23.497], [10.255, 3.317, 15.917], [7.091, 5.214, 21.969], [3.592, 10.463, 21.974], [8.89, 3.338, 18.964], [8.445, 9.698, 18.283], [2.997, 9.28, 15.902], [3.661, 4.084, 15.861], [4.306, 2.519, 18.576], [1.845, 9.342, 21.677], [8.843, 7.88, 23.065], [6.862, 1.929, 17.883], [3.592, 6.589, 23.441], [0.092, 1.339, 23.441], [5.339, 4.095, 21.674], [0.564, 6.557, 14.714], [7.092, 9.03, 23.494], [7.05, 5.42, 19.88], [1.504, 2.808, 18.207], [3.525, 0.269, 19.752], [9.804, 7.238, 18.494], [9.951, 6.76, 16.543], [1.508, 0.041, 17.549], [0.162, 0.235, 14.758], [5.312, 3.101, 16.856], [7.019, 3.814, 15.871], [9.434, 8.572, 13.861], [6.197, 0.271, 14.466], [7.102, 0.306, 19.983], [3.689, 2.963, 14.218], [5.287, 9.939, 17.874], [3.467, 5.192, 19.815], [10.405, 4.113, 12.025], [2.364, 1.646, 15.058], [6.3, 8.188, 10.113], [2.591, 2.326, 19.633], [1.815, 4.185, 11.873], [5.701, 4.358, 12.331], [6.394, 7.266, 17.879], [3.172, 9.39, 18.176], [10.245, 8.817, 16.318]]}, "structure_after_r2SCAN": {"cell_angstrom": [10.5, 10.5, 29.0], "elements": "O O O O O O O O O Si O O Si Si O Si Si Si O O O O O O O Si O O O O O Si O O O O O O O O O O Si Si Si O Si O O O Si O O O Si Si O O Si Si Si O Si O Si Si O O Si O Si Si O Hf O O Hf Hf Hf O O Hf Hf O O O O Hf O O O O Hf Hf Hf Hf Hf O O O O Hf Hf O O O Hf O Hf O O O Hf Hf O O Hf O O Hf O Hf O O O Hf Hf O O O O O O Hf O O O O O O O O O O Sc O O Sc O O Sc O Sc O O O O Sc Sc Sc O O Sc O", "tags": "01101110110101000101001000100111001000011100110111111101000100000100111121112212122111121122111111222112222212221121222222121221111122122212111111111111111111111111", "positions_angstrom": [[2.528, 2.356, 8.041], [2.382, 5.53, 10.564], [3.92, 7.611, 18.862], [9.384, 2.866, 5.769], [4.964, 2.344, 10.824], [2.937, 2.337, 12.263], [1.338, 8.444, 13.156], [5.701, 1.542, 8.427], [1.936, 0.018, 11.937], [2.892, 6.892, 9.911], [9.777, 0.232, 6.038], [10.399, 6.579, 12.065], [1.121, 2.605, 8.816], [9.384, 9.579, 14.86], [4.651, 5.591, 5.499], [5.046, 5.304, 8.653], [5.757, 1.38, 6.814], [9.33, 9.414, 10.076], [10.267, 6.33, 7.854], [6.995, 0.609, 12.836], [6.161, 8.542, 8.156], [0.676, 4.146, 8.659], [6.111, 6.997, 11.712], [8.3, 8.687, 6.487], [2.06, 7.514, 8.64], [2.782, 2.344, 6.423], [2.431, 4.51, 13.654], [6.246, 7.569, 5.713], [6.214, 5.723, 7.621], [8.863, 0.304, 10.832], [3.563, 0.546, 10.043], [9.489, 5.273, 11.651], [2.756, 3.814, 5.735], [6.211, 10.37, 6.34], [7.427, 2.505, 10.983], [10.495, 1.789, 7.974], [9.468, 9.701, 8.493], [2.093, 6.323, 6.33], [4.251, 1.66, 6.201], [2.824, 8.144, 10.976], [1.409, 2.157, 10.337], [6.224, 0.056, 10.46], [6.706, 8.83, 6.659], [8.045, 3.649, 6.355], [6.57, 5.823, 12.685], [3.713, 6.929, 14.832], [3.29, 5.213, 6.318], [8.218, 8.313, 10.35], [0.29, 8.988, 10.673], [4.492, 6.659, 9.474], [1.595, 8.983, 11.606], [5.856, 4.361, 9.656], [5.675, 8.777, 15.43], [8.14, 5.401, 12.496], [1.117, 7.121, 7.368], [4.116, 8.469, 15.119], [1.428, 1.684, 5.774], [7.371, 4.934, 5.527], [9.78, 4.975, 8.62], [2.542, 1.256, 11.14], [6.162, 5.963, 6.016], [6.855, 2.518, 6.378], [9.676, 9.382, 6.922], [8.59, 4.231, 7.795], [10.389, 1.69, 6.342], [5.082, 1.076, 9.836], [3.717, 4.89, 7.848], [0.492, 8.458, 6.677], [7.456, 0.889, 11.34], [9.174, 5.327, 10.06], [6.1, 3.471, 10.981], [0.076, 7.409, 13.414], [3.757, 9.186, 23.418], [5.366, 6.226, 19.098], [3.739, 9.703, 14.093], [5.153, 1.866, 15.064], [2.008, 2.785, 22.988], [2.009, 8.034, 22.986], [10.565, 9.492, 18.152], [7.26, 6.745, 23.354], [1.6, 6.158, 17.166], [3.758, 5.37, 21.887], [5.509, 8.033, 22.986], [1.644, 8.565, 18.962], [7.927, 10.153, 15.324], [5.396, 5.2, 17.36], [8.176, 7.569, 15.998], [0.262, 10.621, 21.887], [10.523, 0.314, 19.683], [8.69, 5.405, 17.197], [0.256, 3.936, 23.411], [5.507, 9.501, 21.598], [8.699, 3.335, 16.869], [1.798, 10.124, 15.071], [7.11, 9.077, 17.044], [2.413, 5.548, 15.355], [1.109, 2.248, 16.722], [0.457, 5.43, 19.813], [0.259, 6.746, 23.354], [3.76, 1.496, 23.36], [2.009, 4.25, 21.596], [5.592, 1.118, 19.101], [6.866, 5.996, 16.133], [9.011, 9.504, 21.594], [2.011, 1.523, 21.406], [9.012, 6.775, 21.4], [9.008, 2.783, 22.981], [0.259, 9.188, 23.412], [9.071, 5.665, 19.211], [7.256, 3.934, 23.407], [5.505, 1.522, 21.4], [7.26, 1.494, 23.351], [8.879, 1.414, 19.187], [2.042, 6.594, 19.116], [5.508, 6.772, 21.402], [6.318, 6.089, 14.25], [5.507, 2.784, 22.981], [9.008, 4.253, 21.593], [9.014, 1.525, 21.398], [0.258, 5.369, 21.886], [2.011, 6.772, 21.403], [7.259, 10.618, 21.885], [9.772, 1.579, 17.277], [3.759, 3.937, 23.414], [10.504, 3.715, 15.997], [7.258, 5.37, 21.886], [3.759, 10.619, 21.892], [9.03, 3.516, 18.892], [8.578, 9.915, 18.07], [3.059, 8.879, 16.306], [3.425, 3.891, 15.95], [4.52, 2.717, 18.539], [2.011, 9.498, 21.594], [9.01, 8.036, 22.982], [7.038, 2.099, 17.82], [3.758, 6.745, 23.358], [0.259, 1.495, 23.358], [5.506, 4.251, 21.592], [0.537, 6.483, 14.668], [7.259, 9.186, 23.411], [7.17, 5.503, 19.802], [1.645, 2.931, 18.433], [3.72, 0.444, 19.709], [9.85, 7.44, 18.392], [10.032, 6.829, 16.475], [1.537, 0.16, 17.124], [-0.045, 0.198, 14.398], [5.372, 3.22, 16.736], [7.1, 3.964, 15.817], [9.318, 8.381, 13.733], [5.992, 0.192, 14.426], [7.28, 0.442, 19.89], [3.514, 2.779, 14.224], [5.427, 10.106, 17.795], [3.581, 5.202, 19.728], [10.392, 4.001, 11.969], [2.197, 1.555, 15.058], [6.327, 8.172, 10.091], [2.905, 2.796, 19.753], [1.812, 4.119, 11.826], [5.825, 4.366, 12.287], [6.52, 7.385, 17.893], [3.368, 9.461, 18.274], [10.427, 8.908, 16.047]]}, "run_times": ["melt and quench of 2 cells with the learned potential PET-MAD, 64 runs (164 atoms): 3,988 to 5,623 s each on 4 vCPUs (AMD EPYC).", "r²SCAN relaxation, 127 runs (164 atoms): 100 to 1,087 s each on 16 vCPUs (AMD EPYC, Intel Xeon).", "HSE06 single point, 4 runs (164 atoms): 388 to 533 s each on 16 vCPUs (AMD EPYC)."]}